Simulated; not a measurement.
{"formula": "Na2LaAcS4", "space_group": "P2/m", "property": "spin–orbit splittings at the band edges", "method": {"name": "r²SCAN with spin–orbit coupling", "program": "dft", "known_error": "In our tests on 11 semiconductors with no atom heavier than tellurium, r²SCAN's split-off energies were typically 5% under the measured ones (in Carrier and Wei, arXiv:cond-mat/0403409), while its gaps are usually too narrow, and its spin splittings have had only one test against measurement (Sakano et al., arXiv:1205.3005)."}, "notes": ["The bands, and so the gap, were made self-consistent with spin–orbit coupling, with no atom moved.", "The crystal has an inversion, which with time reversal keeps every level twofold, so no band's spins are split.", "Coordinates of k are in the reciprocal axes of the conventional cell.", "The remaining notes are on the crystal's structure and ground state.", "The gap in r²SCAN+rVV10 is typically 20 to 30% too narrow, by our tests."], "structure": {"cell": {"a": 7.019, "b": 4.277, "c": 7.413, "beta": 110.63}, "sites": [["Na", "1a", 0, 0, 0], ["Na", "1f", 0, 0.5, 0.5], ["La", "1e", 0.5, 0.5, 0], ["Ac", "1g", 0.5, 0, 0.5], ["S", "2m", 0.2595, 0, 0.7595], ["S", "2n", 0.2558, 0.5, 0.2449]], "relaxed_in": "r²SCAN+rVV10", "starting_structure": "a calculated one from the Alexandria database"}, "values": {"r²SCAN_gap_without_the_coupling_eV": 2.94, "r²SCAN_gap_with_the_coupling_eV": 2.91, "valence_top_at": "zone-boundary point k = (0, 0.5, 0.5)", "conduction_bottom_at": "zone-boundary point k = (0.5, 0.5, −0.5)", "valence_spin_splitting_meV": 0, "valence_spin_splitting_coefficient_α_eV_Å": 0, "conduction_spin_splitting_meV": 0, "conduction_spin_splitting_coefficient_α_eV_Å": 0}, "ground_state": {"method": "r²SCAN+rVV10", "program": "dft", "energy_above_hull_meV_per_atom": 7, "magnetic_order": "none"}, "notes_on_the_results": {"notes": ["Without the coupling, neither edge is a threefold level that lies clear of the other bands, so no split-off energy is given."]}, "run_times": {"this_property": ["r²SCAN single point, 2 runs (8 atoms): 9 s (48 k-points) and 33 s (200 k-points) on 4 vCPUs (Intel Xeon).", "r²SCAN single point with band energies, 2 runs (8 atoms, 48 k-points): 16 s (bands at 47 k-points) and 27 s (bands at 109 k-points) on 4 vCPUs (Intel Xeon).", "r²SCAN+SOC single point with band energies (8 atoms, 48 k-points, with a search for the band edges over many further k-points): 97 s on 16 vCPUs (AMD EPYC).", "Together these used 32 vCPU-minutes."]}}